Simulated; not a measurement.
{"property": "core-level binding energies and their shifts (XPS)", "surface": "amorphous InGaZnO₄ with 6.9 OH per nm²", "species": "What this step leaves on the surface.", "step": "Co-reactant's ligand exchange, on amorphous InGaZnO₄ with 6.9 OH per nm²: first Hf(NEtMe)₄ binds at O–H and loses NEtMe as HNEtMe; and in this step H₂O replaces the grafted group's NEtMe with OH, releasing HNEtMe", "equation": "O–Hf(NEtMe)₃* + H₂O → O–Hf(NEtMe)₂(OH)* + HNEtMe", "notation": "A star marks what is bound to the surface. The atoms before a grafted atom count the surface's hydrogens that its ligands have taken, and it may be bonded to more. NEtMe is ethylmethylamido.", "molecules": ["Hf(NEtMe)₄, tetrakis(ethylmethylamido)hafnium (TEMAH)", "H₂O, water", "HNEtMe, ethylmethylamine"], "structure_from": "r²SCAN+rVV10 in our DFT code relaxed it, after a search with a learned potential. In that functional the step's energy is -0.78 eV, where a negative one is downhill. That doesn't show that the step occurs, and the product may have lower forms.", "series": ["Core levels after a step on several surfaces: first Hf(NEtMe)₄ binds at X–H and loses NEtMe as HNEtMe; and in this step H₂O replaces the grafted group's NEtMe with OH, releasing HNEtMe, changing the surface", "Core levels after a step on amorphous InGaZnO₄ with 6.9 OH per nm²: first M(NEtMe)₄ binds at O–H and loses NEtMe as HNEtMe; and in this step H₂O replaces the grafted group's NEtMe with OH, releasing HNEtMe, changing the central atom M", "Core levels after a step on amorphous InGaZnO₄ with 6.9 OH per nm²: first HfL₄ binds at O–H and loses L as HL; and in this step H₂O replaces the grafted group's L with OH, releasing HL, changing the ligand L"], "slab": "The slab was cut from a glass that the learned potential PET-MAD-S 1.6 quenched from the melt, and that r²SCAN+rVV10 relaxed to zero stress. Its lower part is held, and carries three split water molecules. That potential placed the water, and annealed the slab, and r²SCAN+rVV10 then chose among several forms. Here its cell has 56 O, 12 Zn, 12 In, 12 Ga, 30 H, Hf, 6 C and 2 N in all, on 1.16 nm², which makes 0.86 of the added species per nm². This is one patch of 1.2 nm² of one glass, whose sites differ from each other and from other patches'. The clean face is metastable, as a rearranged form of a slab of 105 atoms lies about 0.4 eV lower in r²SCAN+rVV10.", "definition": "A binding energy is the energy that takes one electron out of that atom's core shell, with the other electrons relaxed and the nuclei held, as in the main line of an X-ray photoelectron spectrum (XPS). It counts from the clean face's vacuum level, with the substrate's own lines held where they are on the clean face, as spectra are aligned in practice. A measured spectrum counts from the sample's Fermi level, and so lies several eV lower, so it's the distances between the lines here, the substrate's included, that compare with one. A shift is this line less the other, so that a positive one is a higher binding energy. Its initial-state part is the change in the depth of the shell's Kohn–Sham level without a hole, and its final-state part is the rest, which is negative where the hole is better screened. Satellites, multiplets and vibrations are left out.", "method": "Plane-wave PAW DFT in VASP 6.6.1, in r²SCAN, HSE06 and PBEsol, all on that one structure, with a cutoff of 450 eV, real-space projectors, Gaussian smearing of 0.05 eV, the Γ point, and the Coulomb kernel cut off across the vacuum. The PAW files are O, Zn, In_d, Ga_d, H, Hf_sv_GW, C and N_GW. Each energy is the difference of two self-consistent total energies, with and without the hole (ΔSCF). The hole is spherical and has no spin, and the rest of the core is frozen. The runs have no spin. The electron leaves the slab. Our own classical correction turns the thin slab, with a hole in every cell, into a thick solid with one hole. It treats the hole as a charge in a layered dielectric (after Komsa and Pasquarello, Phys. Rev. Lett. 110, 095505, 2013), whose permittivity is the slab's own answer to a field in r²SCAN. With a hole the bands' fillings are held, with few or no empty bands, so VASP's warnings of too few bands and of their order are expected. The energy is minimised until a step gains under 3 meV, or for at most 16 steps (twice, if those still gain over 30), in PBEsol from the ground state's orbitals, and then in each other functional from the last one's. That aims at the state which grows out of the ground state, though where the hole pulls an empty level down, electrons can drift into it. Charges are Bader's, from critic2, and count the hole's own. They're only a rough guide to a shift, since a hole makes its atom's basin swell, and the border between two atoms of one element moves easily. So a species' gain of Bader electrons overstates what the hole draws from the slab, most of all where its atom is bonded to the surface. A bond here is a distance within about 0.4 Å of the sum of two covalent radii.", "scale": "The calculation gives only differences, so each functional is made to match one measured line of each element, which no shift depends on: Hf 4f7/2 at 14.2 eV from the Fermi level in hafnium (as given by the X-Ray Data Booklet), with HSE06 made to match r²SCAN on HfCl4 gas instead; N 1s at 405.52 eV in NH3 gas (as given by Jana and Herbert, 2023); O 1s at 539.9 eV in H2O gas (as given by Ozaki et al., 2016); C 1s at 290.84 eV in CH4 gas (as given by Wang and Chong, 2025); Ga 2p3/2 at 1116.4 eV from the Fermi level in gallium (as given by the X-Ray Data Booklet), with HSE06 made to match r²SCAN on GaMe3 gas instead; In 3d5/2 at 443.9 eV from the Fermi level in indium (as given by the X-Ray Data Booklet), with HSE06 made to match r²SCAN on InMe3 gas instead; Zn 2p3/2 at 1021.8 eV from the Fermi level in zinc (as given by the X-Ray Data Booklet), with HSE06 made to match r²SCAN on ZnMe2 gas instead. ", "known_errors": "Our lab check was on OH, water and small molecules on oxides, half of them on TiO₂. r²SCAN missed 14 measured shifts between two lines of one element in one sample by 0.30 eV on average, or 11% of their mean size (HSE06 by 0.31 eV and PBEsol by 0.29 eV), and by 1.1 at most, and had the right sign in 14 of the 14 of 0.2 eV or more. It missed 4 distances between lines of unlike elements by 0.34 eV on average, or 0.16% (HSE06 by 0.26 eV and PBEsol by 0.53 eV), and by 0.5 at most. That met our own marks. It had no case like this one, with such a species on this sort of substrate, so these values' errors may be larger. A transition metal's own line in a compound is less sure: r²SCAN missed 6 measured shifts of Ti, Cr, Fe and Co between gases by 0.45 eV on average, or 18% (HSE06 by 0.30 eV). The scale of Hf, Ga, In and Zn is set in a metallic crystal, and carries over to other materials less well. On such scales r²SCAN's binding energies of gases were off from measurements by -0.1 to +0.1 eV for Sn, -1.2 to -0.3 eV for Ti, -1.1 to -0.3 eV for Cr, +0.3 to +0.4 eV for Fe and +0.2 to +0.9 eV for Co (at most 0.3%), and no other element was tested. A distance between such a line and another element's has that error too, and shifts between like compounds should be surer. On the molecules by which we chose the PAW files, r²SCAN's shifts differed on average from those of all-electron PySCF, whose whole core relaxes, by 0.04 eV for Hf (2%; 3 molecules; 0.25 eV in the final-state part alone), 0.04 eV for N (1%; 8 molecules; 0.02 eV in the final-state part alone), 0.03 eV for O (2%; 8 molecules; 0.05 eV in the final-state part alone), 0.05 eV for C (1%; 10 molecules; 0.03 eV in the final-state part alone), 0.04 eV for Ga (2%; 4 molecules; 0.29 eV in the final-state part alone), 0.04 eV for In (2%; 3 molecules; 0.08 eV in the final-state part alone) and 0.14 eV for Zn (6%; 3 molecules; 0.29 eV in the final-state part alone). In tests on a few insulators and semiconductors, a line moved by 0.03 eV on average and 0.16 at most with the holes twice as far apart, at the same coverage (21 holes, in PBEsol); by 0.03 eV on average and 0.10 at most with a thicker slab (9 holes, in PBEsol); by 0.01 eV on average and 0.08 at most with a finer k-mesh (15 holes, in PBEsol); by 0.03 eV on average and 0.13 at most with a cutoff of 600 eV and exact projectors (9 holes, in r²SCAN). Between our thin slabs of one compound, the distance of the substrate's own lines from each other varies by up to about 0.4 eV (0.7 in SrTiO₃). No shift of a surface species from a free molecule was checked against measurements, and such a one also has the error of the face's vacuum level. The lines are for this coverage, and include the field of the species in the other cells. In three PBEsol tests outside metals, a quarter of the coverage moved a line by 0.14 to 0.37 eV, or 14 to 27% of the species' change to the vacuum level. A line also depends on its structure: bonds 0.02 Å shorter moved one molecule's Hf 4f by 0.22 eV.", "not_calculated": "The lines of 1 further sort of atom in or beside the species.", "substrate": {"about": "Its own lines are of a hole on one atom near the clean slab's middle, which is only 5 Å under its outermost atoms, moved by their initial-state shifts to the mean of that element's atoms there.", "binding_energy_eV": {"In 3d5/2": {"r²SCAN": 448.97, "HSE06": 449.05, "PBEsol": 448.82}, "Ga 2p3/2": {"r²SCAN": 1121.72, "HSE06": 1121.84, "PBEsol": 1121.49}, "Zn 2p3/2": {"r²SCAN": 1025.85, "HSE06": 1025.97, "PBEsol": 1025.75}, "O 1s": {"r²SCAN": 534.55, "HSE06": 534.54, "PBEsol": 534.64}}, "standard_deviation_of_those_atoms'_levels_in_r²SCAN_eV": {"In": 0.35, "Ga": 0.36, "Zn": 0.21, "O": 0.43}, "electronic_permittivity_in_the_slab's_middle_in_r²SCAN": 4.1, "change_of_the_vacuum_level_from_the_clean_face's_in_r²SCAN_eV": 0.14}, "lines": [{"line": "Hf 4f7/2", "atom": "Hf1", "which_is": "Hf in C6H17HfN2O, bonded to O and 2 N, and to 3 O of the surface", "atoms_like_it_with_itself": 1, "bond_lengths_ang": {"O": [1.94], "N": [2.04, 2.35], "surface O": [2.13, 2.17, 2.25]}, "height_over_the_clean_face's_outermost_heavy_atom_ang": 0.5, "binding_energy_eV": {"r²SCAN": 20.42, "HSE06": 20.41, "PBEsol": 20.1}, "shifts": [{"from": "free Hf(NEtMe)4's Hf bonded to 4 N", "eV": {"r²SCAN": 0.29, "HSE06": 0.28, "PBEsol": 0.24}, "initial-state_part_in_r²SCAN_eV": 0.84, "final-state_part_in_r²SCAN_eV": -0.55}], "in_r²SCAN": {"bader_charge_without_and_with_the_hole_e": [2.57, 2.66], "species'_gain_of_bader_electrons_with_the_hole": 0.35, "correction_for_the_hole's_images_already_included_eV": 3.06}}, {"line": "N 1s", "atom": "N2", "which_is": "N in C6H17HfN2O, bonded to 2 C and Hf, and to Ga of the surface", "atoms_like_it_with_itself": 1, "bond_lengths_ang": {"C": [1.47, 1.49], "Hf": [2.35], "surface Ga": [1.95]}, "height_over_the_clean_face's_outermost_heavy_atom_ang": 0.8, "binding_energy_eV": {"r²SCAN": 402.89, "HSE06": 402.99, "PBEsol": 403.07}, "shifts": [{"from": "free Hf(NEtMe)4's N bonded to 2 C and Hf", "eV": {"r²SCAN": 0.14, "HSE06": 0.18, "PBEsol": 0.13}, "initial-state_part_in_r²SCAN_eV": 0.96, "final-state_part_in_r²SCAN_eV": -0.82}], "in_r²SCAN": {"bader_charge_without_and_with_the_hole_e": [-1.29, -1.21], "species'_gain_of_bader_electrons_with_the_hole": 0.28, "correction_for_the_hole's_images_already_included_eV": 3.04}}, {"line": "O 1s", "atom": "O3", "which_is": "O in C6H17HfN2O, bonded to H and Hf", "atoms_like_it_with_itself": 1, "bond_lengths_ang": {"H": [0.95], "Hf": [1.94]}, "height_over_the_clean_face's_outermost_heavy_atom_ang": 1.2, "binding_energy_eV": {"r²SCAN": 535.91, "HSE06": 535.87, "PBEsol": 535.96}, "shifts": [{"from": "the substrate's own line", "eV": {"r²SCAN": 1.37, "HSE06": 1.33, "PBEsol": 1.31}, "initial-state_part_in_r²SCAN_eV": -0.1, "final-state_part_in_r²SCAN_eV": 1.47}, {"from": "free H2O's O bonded to 2 H", "eV": {"r²SCAN": -3.99, "HSE06": -4.03, "PBEsol": -3.94}, "initial-state_part_in_r²SCAN_eV": -0.94, "final-state_part_in_r²SCAN_eV": -3.05}], "in_r²SCAN": {"bader_charge_without_and_with_the_hole_e": [-1.32, null], "species'_gain_of_bader_electrons_with_the_hole": 0.17, "correction_for_the_hole's_images_already_included_eV": 3.07}}, {"line": "C 1s", "atom": "C4", "which_is": "C in C6H17HfN2O, bonded to 3 H and N", "atoms_like_it_with_itself": 1, "bond_lengths_ang": {"H": [1.09, 1.1, 1.1], "N": [1.45]}, "height_over_the_clean_face's_outermost_heavy_atom_ang": 3.5, "binding_energy_eV": {"r²SCAN": 289.79, "HSE06": 289.81, "PBEsol": 289.8}, "shifts": [{"from": "free Hf(NEtMe)4's C bonded to 3 H and N (the mean of 4 such atoms, at 290.79 eV in r²SCAN, which lie from 290.73 to 290.92)", "eV": {"r²SCAN": -0.99, "HSE06": -1.0, "PBEsol": -0.96}, "initial-state_part_in_r²SCAN_eV": -0.39, "final-state_part_in_r²SCAN_eV": -0.6}], "in_r²SCAN": {"bader_charge_without_and_with_the_hole_e": [0.35, -0.76], "species'_gain_of_bader_electrons_with_the_hole": 0.16, "correction_for_the_hole's_images_already_included_eV": 3.4}}, {"line": "C 1s", "atom": "C5", "which_is": "C in C6H17HfN2O, bonded to 3 H and N", "atoms_like_it_with_itself": 1, "bond_lengths_ang": {"H": [1.09, 1.09, 1.09], "N": [1.47]}, "height_over_the_clean_face's_outermost_heavy_atom_ang": 1.5, "binding_energy_eV": {"r²SCAN": 289.99, "HSE06": 290.03, "PBEsol": 289.95}, "shifts": [{"from": "free Hf(NEtMe)4's C bonded to 3 H and N (the mean of 4 such atoms, at 290.79 eV in r²SCAN, which lie from 290.73 to 290.92)", "eV": {"r²SCAN": -0.79, "HSE06": -0.78, "PBEsol": -0.81}, "initial-state_part_in_r²SCAN_eV": 0.06, "final-state_part_in_r²SCAN_eV": -0.85}], "in_r²SCAN": {"bader_charge_without_and_with_the_hole_e": [0.36, -0.79], "species'_gain_of_bader_electrons_with_the_hole": 0.17, "correction_for_the_hole's_images_already_included_eV": 3.1}}, {"line": "N 1s", "atom": "N6", "which_is": "N in C6H17HfN2O, bonded to 2 C and Hf", "atoms_like_it_with_itself": 1, "bond_lengths_ang": {"C": [1.45, 1.46], "Hf": [2.04]}, "height_over_the_clean_face's_outermost_heavy_atom_ang": 2.2, "binding_energy_eV": {"r²SCAN": 401.75, "HSE06": 401.8, "PBEsol": 401.96}, "shifts": [{"from": "free Hf(NEtMe)4's N bonded to 2 C and Hf", "eV": {"r²SCAN": -1.0, "HSE06": -1.01, "PBEsol": -0.98}, "initial-state_part_in_r²SCAN_eV": -0.26, "final-state_part_in_r²SCAN_eV": -0.74}], "in_r²SCAN": {"bader_charge_without_and_with_the_hole_e": [-1.29, -1.2], "species'_gain_of_bader_electrons_with_the_hole": 0.19, "correction_for_the_hole's_images_already_included_eV": 3.22}}, {"line": "C 1s", "atom": "C7", "which_is": "C in C6H17HfN2O, bonded to 2 H, N and C", "atoms_like_it_with_itself": 1, "bond_lengths_ang": {"H": [1.09, 1.1], "N": [1.46], "C": [1.53]}, "height_over_the_clean_face's_outermost_heavy_atom_ang": 2.3, "binding_energy_eV": {"r²SCAN": 289.72, "HSE06": 289.76, "PBEsol": 289.76}, "shifts": [{"from": "free Hf(NEtMe)4's C bonded to 2 H, N and C", "eV": {"r²SCAN": -1.09, "HSE06": -1.1, "PBEsol": -1.07}, "initial-state_part_in_r²SCAN_eV": -0.27, "final-state_part_in_r²SCAN_eV": -0.82}], "in_r²SCAN": {"bader_charge_without_and_with_the_hole_e": [0.42, -0.7], "species'_gain_of_bader_electrons_with_the_hole": 0.14, "correction_for_the_hole's_images_already_included_eV": 3.23}}, {"line": "C 1s", "atom": "C8", "which_is": "C in C6H17HfN2O, bonded to 2 H, N and C", "atoms_like_it_with_itself": 1, "bond_lengths_ang": {"H": [1.09, 1.1], "N": [1.49], "C": [1.52]}, "height_over_the_clean_face's_outermost_heavy_atom_ang": 1.5, "binding_energy_eV": {"r²SCAN": 290.16, "HSE06": 290.21, "PBEsol": 290.15}, "shifts": [{"from": "free Hf(NEtMe)4's C bonded to 2 H, N and C", "eV": {"r²SCAN": -0.66, "HSE06": -0.65, "PBEsol": -0.68}, "initial-state_part_in_r²SCAN_eV": 0.18, "final-state_part_in_r²SCAN_eV": -0.84}], "in_r²SCAN": {"bader_charge_without_and_with_the_hole_e": [0.35, -0.75], "species'_gain_of_bader_electrons_with_the_hole": 0.16, "correction_for_the_hole's_images_already_included_eV": 3.12}}, {"line": "C 1s", "atom": "C9", "which_is": "C in C6H17HfN2O, bonded to 3 H and C", "atoms_like_it_with_itself": 2, "bond_lengths_ang": {"H": [1.09, 1.09, 1.09], "C": [1.53]}, "height_over_the_clean_face's_outermost_heavy_atom_ang": 2.1, "binding_energy_eV": {"r²SCAN": 289.0, "HSE06": 289.02, "PBEsol": 289.03}, "shifts": [{"from": "free Hf(NEtMe)4's C bonded to 3 H and C", "eV": {"r²SCAN": -1.1, "HSE06": -1.1, "PBEsol": -1.08}, "initial-state_part_in_r²SCAN_eV": -0.27, "final-state_part_in_r²SCAN_eV": -0.83}], "in_r²SCAN": {"bader_charge_without_and_with_the_hole_e": [0.01, -1.07], "species'_gain_of_bader_electrons_with_the_hole": 0.1, "range_of_the_like_atoms'_initial-state_shifts_from_this_one_eV": [0.0, 0.2], "correction_for_the_hole's_images_already_included_eV": 3.23}}, {"line": "O 1s", "atom": "O10", "which_is": "surface O bonded to Ga and Zn, and to Hf of the species", "atoms_like_it_with_itself": 1, "bond_lengths_ang": {"Ga": [1.83], "Zn": [1.88], "species Hf": [2.17]}, "height_over_the_clean_face's_outermost_heavy_atom_ang": -0.7, "binding_energy_eV": {"r²SCAN": 534.95, "HSE06": 534.93, "PBEsol": 535.1}, "shifts": [{"from": "the substrate's own line", "eV": {"r²SCAN": 0.41, "HSE06": 0.4, "PBEsol": 0.45}, "initial-state_part_in_r²SCAN_eV": -0.02, "final-state_part_in_r²SCAN_eV": 0.43}], "in_r²SCAN": {"bader_charge_without_and_with_the_hole_e": [-1.27, -0.77], "correction_for_the_hole's_images_already_included_eV": 2.88}}, {"line": "Ga 2p3/2", "atom": "Ga11", "which_is": "surface Ga bonded to 3 O, and to N of the species", "atoms_like_it_with_itself": 1, "bond_lengths_ang": {"O": [1.84, 1.86, 1.87], "species N": [1.95]}, "height_over_the_clean_face's_outermost_heavy_atom_ang": -1.1, "binding_energy_eV": {"r²SCAN": 1121.91, "HSE06": 1122.04, "PBEsol": 1121.71}, "shifts": [{"from": "the substrate's own line", "eV": {"r²SCAN": 0.19, "HSE06": 0.19, "PBEsol": 0.22}, "initial-state_part_in_r²SCAN_eV": 0.03, "final-state_part_in_r²SCAN_eV": 0.16}], "in_r²SCAN": {"bader_charge_without_and_with_the_hole_e": [1.83, 2.19], "correction_for_the_hole's_images_already_included_eV": 2.88}}, {"line": "O 1s", "atom": "O12", "which_is": "surface O bonded to 2 Ga, and to Hf of the species", "atoms_like_it_with_itself": 1, "bond_lengths_ang": {"Ga": [1.79, 1.86], "species Hf": [2.25]}, "height_over_the_clean_face's_outermost_heavy_atom_ang": -1.4, "binding_energy_eV": {"r²SCAN": 535.04, "HSE06": 535.04, "PBEsol": 535.13}, "shifts": [{"from": "the substrate's own line", "eV": {"r²SCAN": 0.5, "HSE06": 0.5, "PBEsol": 0.48}, "initial-state_part_in_r²SCAN_eV": 0.0, "final-state_part_in_r²SCAN_eV": 0.5}], "in_r²SCAN": {"bader_charge_without_and_with_the_hole_e": [-1.31, -0.79], "correction_for_the_hole's_images_already_included_eV": 2.84}}, {"line": "O 1s", "atom": "O13", "which_is": "surface O bonded to Ga and In, and to Hf of the species", "atoms_like_it_with_itself": 1, "bond_lengths_ang": {"Ga": [1.88], "In": [2.03], "species Hf": [2.13]}, "height_over_the_clean_face's_outermost_heavy_atom_ang": -0.3, "binding_energy_eV": {"r²SCAN": 534.93, "HSE06": 534.95, "PBEsol": 535.06}, "shifts": [{"from": "the substrate's own line", "eV": {"r²SCAN": 0.38, "HSE06": 0.41, "PBEsol": 0.41}, "initial-state_part_in_r²SCAN_eV": 0.08, "final-state_part_in_r²SCAN_eV": 0.3}], "in_r²SCAN": {"bader_charge_without_and_with_the_hole_e": [-1.27, -0.78], "correction_for_the_hole's_images_already_included_eV": 2.89}}], "agreement_of_the_functionals": {"shifts_whose_sign_they_agree_on": 14, "shifts_whose_sign_they_disagree_on": 0, "their_mean_span": "0.04 eV, or 4% of the shifts' mean size"}, "clean_face's_top_atoms'_binding_energies_in_r²SCAN_eV": ["O bonded to H, Ga and In, 2.7 Å deep: 535.99", "O bonded to H, Ga and In, 0.3 Å deep: 537.20", "Ga bonded to 4 O, 2.0 Å deep: 1121.90", "Ga bonded to 4 O, 2.5 Å deep: 1122.23", "O bonded to H and Ga, 0.0 Å deep: 536.09", "O bonded to H and Ga, 0.4 Å deep: 536.46", "O bonded to H and 2 Zn, 1.8 Å deep: 536.45", "O bonded to H, In and Zn, 0.5 Å deep: 535.83", "Ga bonded to 5 O, 1.8 Å deep: 1122.26"], "structure": {"about": "In Å, with z along the outward normal. The atoms with lines are numbered, and the rest of the species and the slab's nearest atoms follow.", "cell_ang": [[10.829, 0.0, 0.0], [0.318, 10.751, 0.0], [0.0, 0.0, 26.0]], "atoms": ["Hf1 0.00 0.00 0.00", "N2 -2.06 1.10 0.22", "O3 -0.58 -1.72 0.69", "C4 0.72 0.26 2.99", "C5 -1.94 2.40 0.91", "N6 0.77 0.88 1.68", "C7 1.49 2.14 1.70", "C8 -3.05 0.23 0.91", "C9 3.00 1.98 1.60", "O10 0.75 1.57 -1.30", "Ga11 -2.41 1.12 -1.69", "O12 -1.15 -0.23 -1.92", "O13 1.76 -0.82 -0.88", "H 3.26 1.50 0.65", "H 3.39 1.36 2.41", "H 3.51 2.95 1.64", "H 1.23 2.69 2.62", "H 1.16 2.77 0.86", "H 0.21 -0.70 2.95", "H 0.19 0.90 3.72", "H 1.73 0.08 3.40", "C -4.43 0.85 1.09", "H -5.11 0.11 1.50", "H -4.83 1.20 0.14", "H -4.42 1.69 1.78", "H -3.13 -0.69 0.34", "H -2.64 -0.04 1.89", "H -1.05 2.92 0.56", "H -1.81 2.24 1.99", "H -2.81 3.04 0.75", "H -0.68 -2.66 0.58", "Ga -1.42 -1.68 -2.95", "Ga 1.85 0.46 -2.25", "O -4.08 0.51 -2.13", "O -1.78 2.75 -2.36", "Zn 0.12 3.24 -1.87", "In 2.47 -2.46 -1.86", "H -0.81 4.89 -0.13", "H -4.44 0.92 -2.93", "O -0.09 4.89 -0.75", "O -4.08 4.47 -1.12", "O 2.02 -0.73 -3.67", "H 4.65 -0.88 -1.30", "O -0.06 -2.93 -2.62", "O 3.40 1.30 -2.74", "O -3.20 -2.18 -3.02", "O 4.59 -1.71 -1.80", "O -0.86 -1.56 -4.74", "H -4.12 5.39 -0.85", "H 3.57 2.23 -2.47", "O -2.58 0.80 -4.83", "Ga -2.91 4.23 -2.49", "H 1.73 -4.64 -0.38", "O 0.93 4.49 -3.21", "O -3.85 3.52 -3.92"]}, "run_times": ["the ground state of a slab in VASP, in PBEsol and then r²SCAN and then HSE06, with its answer to a field (131 atoms): 3,764 s on 16 vCPUs (AMD EPYC).", "a core hole of a slab in VASP, in PBEsol and then r²SCAN and then HSE06, 13 runs (131 atoms): 1,498 to 2,212 s each on 16 vCPUs (AMD EPYC, Intel Xeon)."]}